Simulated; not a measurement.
{"formula": "Pd5In2Sb", "space_group": "I4/mmm", "property": "relaxed structure and formation energy", "method": {"name": "r²SCAN", "program": "dft", "known_error": "On alloys and other crystals with few anions or none in our tests, it missed measured formation enthalpies by 0.05 eV per atom and volumes by 1.5% on average. Its competing phases and elements may have used any of our builds. Put on one zero, their energies agreed within 0.13 meV per atom in nine of ten, but about one magnetic run in fifty ended in another state."}, "notes": ["A learned potential took the relaxation's first steps, and DFT finished it. No distortion of lower symmetry was looked for, except any that an order of spins or orbitals brings, so the crystal may be unstable against one.", "The values with spin–orbit coupling rest on a further run, with no atom moved. All the others leave it out.", "The hull is built from a list of measured and predicted phases of these elements, in the same method. Most of those were relaxed by a learned potential and then loosely by DFT, which in a few left the potential's cell as it was.", "In our tests the cohesive energies of 22 transition metals missed by 0.4 eV per atom on average, and a compound carries its elements' errors in proportion.", "The states at the Fermi level are averaged over about 0.1 eV.", "A label such as Pd1 counts that element's sites, in the structure's order.", "The formation energy is relative to fcc Pd (ferromagnetic in r²SCAN, unlike the real metal; the moments lower that metal by about 10 meV per Pd atom), tetragonal In and rhombohedral Sb.", "Our list of phases has no other structure of this formula, so none was compared."], "structure": {"cell": {"a": 4.655, "c": 12.55}, "sites": [["Pd", "2a", 0, 0, 0], ["Pd", "8g", 0, 0.5, 0.124], ["In", "4e", 0, 0, 0.2392], ["Sb", "2b", 0, 0, 0.5]], "relaxed_in": "r²SCAN", "before_relaxation": {"source": "a calculated one from the Alexandria database", "space_group": "I4/mmm", "cell": {"a": 4.709, "c": 12.627}, "sites": [["Pd", "2a", 0, 0, 0], ["Pd", "8g", 0, 0.5, 0.1232], ["In", "4e", 0, 0, 0.2386], ["Sb", "2b", 0, 0, 0.5]]}}, "values": {"formation_energy_eV_per_atom": -0.455, "energy_above_hull_meV_per_atom": 83, "cohesive_energy_eV_per_atom": 3.94, "band_gap_eV": 0.0, "states_at_fermi_level_per_eV_per_atom": 0.42, "unenhanced_sommerfeld_coefficient_mJ_per_K2_per_mol_of_atoms": 0.99, "density_g_per_cm3": 10.79, "volume_Å3_per_atom": 17.0, "magnetic_order": "none", "formation_energy_with_spin_orbit_eV_per_atom": -0.449, "band_gap_with_spin_orbit_eV": 0.0, "states_at_fermi_level_with_spin_orbit_per_eV_per_atom": 0.42, "dimensions_of_bonding": 3, "is_polar": false, "nearest_neighbours_Å": {"Pd–In": 2.74, "Pd–Pd": 2.8, "Pd–Sb": 2.8}, "neighbours": {"Pd1": "8 Pd at 2.80 Å, 2 In at 3.00 Å and 4 Sb at 3.29 Å", "Pd2": "4 In (2 at 2.74 and 2 at 2.89 Å), 4 Pd (2 at 2.80, 1 at 3.11 and 1 at 3.16 Å) and 2 Sb at 2.80 Å", "In": "9 Pd (4 at 2.74, 4 at 2.89 and 1 at 3.00 Å) and 1 Sb at 3.27 Å", "Sb": "12 Pd (8 at 2.80 and 4 at 3.29 Å) and 2 In at 3.27 Å"}, "shortest_distances_of_other_pairs_Å": {"In–In": 3.3}, "lowest_mixture_of_other_formulas": [{"formula": "Pd5InSb", "space_group": "P4/mmm", "share_of_atoms": 0.42, "formation_energy_eV_per_atom": -0.512, "structure_is_by_analogy": true}, {"formula": "Pd13In9", "space_group": "P-3m1", "share_of_atoms": 0.385, "formation_energy_eV_per_atom": -0.588, "structure_is_by_analogy": true}, {"formula": "Pd3InSb2", "space_group": "Cmcm", "share_of_atoms": 0.195, "formation_energy_eV_per_atom": -0.491, "structure_is_from": "Alexandria"}], "energy_above_that_mixture_meV_per_atom": 83}, "notes_on_the_results": {"notes": ["No lower state came from starting with parallel spins."]}, "run_times": {"relaxation_and_ground_state": ["The learned potential PET-MAD, first guess at the structure, which DFT may not use (8 atoms): 12 s on 4 vCPUs (AMD EPYC).", "r²SCAN single point, 5 runs (8 atoms): from 6 s (75 k-points, spin-polarised) to 20 s (800 k-points) on 4 vCPUs, summing to 50 s.", "r²SCAN relaxation (8 atoms, 256 k-points, 6 steps): 21 s on 4 vCPUs (Intel Xeon).", "r²SCAN relaxation (8 atoms, 800 k-points, 4 steps): 16 s on 16 vCPUs (Intel Xeon).", "r²SCAN single point with band energies (8 atoms, 400 k-points, bands at 153 k-points): 24 s on 4 vCPUs (Intel Xeon).", "r²SCAN single point with density of states (8 atoms, 147 k-points, 1,176-point k-mesh for the density of states): 9 s on 4 vCPUs (AMD EPYC).", "r²SCAN+SOC single point with density of states (8 atoms, 147 k-points, 1,176-point k-mesh for the density of states): 25 s on 16 vCPUs (Intel Xeon).", "Together these used 19 vCPU-minutes."]}}